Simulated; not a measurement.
{"material": "amorphous Sr₀.₈Si₀.₂O₁.₂ on InP", "family": "amorphous insulators on silicon, germanium and other cubic channels", "design": {"channel": "InP", "host": "Sr", "guest": "Si", "share": 0.2, "nitrogen": 0}, "what": "one periodic stack of amorphous Sr₀.₈Si₀.₂O₁.₂ and InP(001), with two interfaces", "formula": "In48Sr52O90P40Si13", "method": "A stack is periodic, with two abrupt interfaces on InP(001), and has no native oxide, interlayer, hydrogen or fixed charge. Both of the channel's faces end in In. The insulator has just enough extra anions to take the electrons of the faces' cut bonds. The insulator was melted and quenched between the faces by the learned potential PET-MAD, with every mass set to 25 u, under restraints that keep the channel whole, its back bonds free of anions, the anions apart and the film unpolarised. Then r²SCAN relaxed it for up to about eight steps at one k-point, with the channel's inner planes held, and lined up the two sides by the potentials at their atoms. The insulator's edges are medians over 6 cells of the glass alone, which PET-MAD quenched and r²SCAN relaxed. They are from PBE0 with 1/ε∞ of exact exchange, in one snapshot of PET-MAD's zero-point and 300 K vibrations. The channel's edges are HSE06's at r²SCAN's lattice, with the valence edge raised as spin–orbit coupling raises r²SCAN's. The code is our DFT code, but for the channel's lattice and spin–orbit shift and the glass's ε∞, which are VASP's.", "check_against_measurements": {"summary": "This method failed its check, against internal photoemission from one group on 12 channels and photoemission from seven groups on silicon. Between channels, a change in the insulator's conduction edge over the channel's valence edge was 0.68 eV off (root mean square), where 0.5 was allowed and predicting no change gives 0.70. A change of insulator was 0.69 eV off for electrons, against 0.64, and 0.87 for holes, against 0.92. Without silica, both were about twice as far off as predicting no change. Against internal photoemission, the conduction edges of insulators other than silica lay 0.5 eV too low on silicon, on average, and 0.5 eV too high on germanium. Barriers for holes were 0.7 eV too high on average, and Al₂O₃'s and HfO₂'s on silicon 0.9 to 2.3 eV too high. Nine of the alloy channels weren't compared, SiGe among them. The channel's gap, which the barrier for electrons subtracts, is unchecked, as are the density, the permittivity and the bonds.", "properties": {}}, "caveats": ["The potential feels no long-range field, and it sets where the ions near the interface end up, and so the interface's dipole. Melting eight pairs again in r²SCAN moved their mean barriers by up to 0.7 eV, and the standard errors leave that out.", "A stack has a gap if r²SCAN gives it over 0.3 eV at its one k-point. The others are averaged in, and the mean is unsound if they are the majority.", "By our own rule, a cell is partly crystallised if its cations' strongest Bragg peak is over half a perfect crystal's. Glassy ones have 0.15 to 0.4 of it, and some lie between.", "The hybrid's gaps of these glasses can miss those of real films by about 2 eV either way. Silica's is 9.9 eV against a measured 8.9 (Afanas'ev and Stesmans, 2000)."], "this_stack": {"electron_barrier_ev": 1.722, "hole_barrier_ev": 2.037, "r2scan_gap_at_one_k_point_ev": 1.766}, "mean_of_all_stacks": {"electron_barrier_ev": 2.122, "hole_barrier_ev": 1.636, "percent_with_a_gap": 100.0}, "partly_crystallised": false, "strongest_bragg_peak_of_the_cations": 0.169, "mean_atom_of_the_channel_faces": {"bonds_to_insulator_anions": 2.25, "bonds_to_insulator_cations": 0.0, "bonds_along_the_face": 0.0, "share_with_under_four_bonds": 0.0}, "largest_force_left_ev_angstrom": 0.09, "quench_ps": 14.1, "structure_from_learned_potential": {"lattice_angstrom": [[11.81, 0.0, 0.0], [0.0, 11.81, 0.0], [0.0, 0.0, 36.024]], "sites_fractional": [["In", 0.9904, 0.99, 0.4056], ["In", 0.2044, 0.2279, 0.4086], ["In", 0.0194, 0.4969, 0.4207], ["In", 0.2298, 0.7419, 0.4184], ["In", 0.5364, 0.0608, 0.411], ["In", 0.772, 0.262, 0.3993], ["In", 0.539, 0.54, 0.4126], ["In", 0.7691, 0.7684, 0.4075], ["P", 0.1245, 0.3841, 0.3696], ["P", 0.371, 0.1336, 0.3716], ["P", 0.1299, 0.8683, 0.3702], ["P", 0.3801, 0.6369, 0.3749], ["P", 0.627, 0.3905, 0.3689], ["P", 0.8827, 0.1207, 0.3629], ["P", 0.6231, 0.8902, 0.3723], ["P", 0.89, 0.6235, 0.3738], ["In", 0.0057, 0.2567, 0.3267], ["In", 0.2536, 0.9998, 0.3291], ["In", 0.002, 0.7487, 0.3287], ["In", 0.2591, 0.5068, 0.3302], ["In", 0.5003, 0.2576, 0.329], ["In", 0.7484, 0.9993, 0.3266], ["In", 0.5019, 0.7565, 0.3298], ["In", 0.7593, 0.5088, 0.3289], ["P", 0.125, 0.125, 0.2868], ["P", 0.375, 0.375, 0.2868], ["P", 0.125, 0.625, 0.2868], ["P", 0.375, 0.875, 0.2868], ["P", 0.625, 0.125, 0.2868], ["P", 0.875, 0.375, 0.2868], ["P", 0.625, 0.625, 0.2868], ["P", 0.875, 0.875, 0.2868], ["In", 0.0, 0.0, 0.2459], ["In", 0.25, 0.25, 0.2459], ["In", 0.0, 0.5, 0.2459], ["In", 0.25, 0.75, 0.2459], ["In", 0.5, 0.0, 0.2459], ["In", 0.75, 0.25, 0.2459], ["In", 0.5, 0.5, 0.2459], ["In", 0.75, 0.75, 0.2459], ["P", 0.125, 0.375, 0.2049], ["P", 0.375, 0.125, 0.2049], ["P", 0.125, 0.875, 0.2049], ["P", 0.375, 0.625, 0.2049], ["P", 0.625, 0.375, 0.2049], ["P", 0.875, 0.125, 0.2049], ["P", 0.625, 0.875, 0.2049], ["P", 0.875, 0.625, 0.2049], ["In", 0.0, 0.25, 0.1639], ["In", 0.25, 0.0, 0.1639], ["In", 0.0, 0.75, 0.1639], ["In", 0.25, 0.5, 0.1639], ["In", 0.5, 0.25, 0.1639], ["In", 0.75, 0.0, 0.1639], ["In", 0.5, 0.75, 0.1639], ["In", 0.75, 0.5, 0.1639], ["P", 0.125, 0.125, 0.1229], ["P", 0.375, 0.375, 0.1229], ["P", 0.125, 0.625, 0.1229], ["P", 0.375, 0.875, 0.1229], ["P", 0.625, 0.125, 0.1229], ["P", 0.875, 0.375, 0.1229], ["P", 0.625, 0.625, 0.1229], ["P", 0.875, 0.875, 0.1229], ["In", 0.0073, 0.9937, 0.0835], ["In", 0.2527, 0.2515, 0.0802], ["In", 0.0044, 0.4954, 0.0821], ["In", 0.2546, 0.7466, 0.08], ["In", 0.5049, 0.9979, 0.0812], ["In", 0.7489, 0.2519, 0.0827], ["In", 0.5028, 0.494, 0.0791], ["In", 0.7483, 0.7514, 0.0824], ["P", 0.1228, 0.3714, 0.0393], ["P", 0.3877, 0.1302, 0.0386], ["P", 0.1355, 0.8816, 0.0392], ["P", 0.377, 0.6159, 0.0351], ["P", 0.6353, 0.3706, 0.0349], ["P", 0.8756, 0.1183, 0.0483], ["P", 0.6429, 0.8858, 0.0406], ["P", 0.874, 0.6218, 0.0424], ["In", 0.9962, 0.2196, 0.0019], ["In", 0.264, 0.01, 0.9965], ["In", 0.9968, 0.7552, 0.0061], ["In", 0.2192, 0.513, 0.9964], ["In", 0.5407, 0.2114, 0.9955], ["In", 0.7893, 0.0055, 0.9952], ["In", 0.5052, 0.7676, 0.0057], ["In", 0.7861, 0.4819, 0.9977], ["O", 0.6054, 0.5995, 0.7425], ["Sr", 0.0458, 0.0135, 0.9319], ["O", 0.4166, 0.4798, 0.6755], ["Si", 0.2185, 0.0891, 0.7582], ["O", 0.1033, 0.6393, 0.9757], ["O", 0.8302, 0.7511, 0.6821], ["Sr", 0.4629, 0.4575, 0.6125], ["Sr", 0.7754, 0.2489, 0.9403], ["Si", 0.0434, 0.3678, 0.6395], ["Sr", 0.5234, 0.2277, 0.8824], ["Sr", 0.8748, 0.9261, 0.5019], ["O", 0.6661, 0.4266, 0.6147], ["O", 0.9359, 0.3147, 0.8864], ["O", 0.0358, 0.7306, 0.6485], ["O", 0.6195, 0.2085, 0.7047], ["Sr", 0.9913, 0.8353, 0.5856], ["O", 0.4007, 0.8535, 0.5939], ["O", 0.5919, 0.3648, 0.7874], ["O", 0.1724, 0.4193, 0.8072], ["Sr", 0.7839, 0.4769, 0.4699], ["O", 0.3939, 0.2626, 0.615], ["O", 0.4139, 0.5797, 0.8704], ["O", 0.699, 0.0009, 0.5293], ["O", 0.8411, 0.9368, 0.786], ["Sr", 0.9508, 0.1256, 0.6221], ["O", 0.0976, 0.1547, 0.767], ["Si", 0.7232, 0.7322, 0.8429], ["O", 0.6931, 0.9932, 0.7103], ["Sr", 0.4983, 0.8167, 0.4596], ["Sr", 0.2892, 0.4555, 0.4763], ["O", 0.3685, 0.4496, 0.7711], ["O", 0.2766, 0.0449, 0.7977], ["Si", 0.9593, 0.7999, 0.6795], ["O", 0.7285, 0.5671, 0.5307], ["O", 0.4283, 0.8353, 0.7478], ["O", 0.3852, 0.9731, 0.6562], ["Sr", 0.2222, 0.3211, 0.573], ["O", 0.8344, 0.1694, 0.7265], ["Sr", 0.2815, 0.3149, 0.6783], ["O", 0.7942, 0.3012, 0.5006], ["O", 0.4832, 0.7474, 0.5192], ["O", 0.6063, 0.0206, 0.5964], ["Sr", 0.9631, 0.9277, 0.8399], ["O", 0.7481, 0.7159, 0.5894], ["O", 0.6294, 0.7911, 0.8158], ["Si", 0.8394, 0.2744, 0.8559], ["O", 0.4814, 0.024, 0.4637], ["Si", 0.3464, 0.701, 0.8667], ["Sr", 0.4134, 0.2426, 0.7941], ["O", 0.965, 0.4517, 0.6645], ["O", 0.0581, 0.8095, 0.9029], ["Sr", 0.7271, 0.908, 0.6474], ["O", 0.6467, 0.0902, 0.9692], ["O", 0.0594, 0.9539, 0.5299], ["Sr", 0.0164, 0.4764, 0.937], ["O", 0.4885, 0.279, 0.9454], ["O", 0.8971, 0.1123, 0.9616], ["Sr", 0.1932, 0.6314, 0.6166], ["O", 0.1664, 0.4294, 0.6301], ["O", 0.9042, 0.361, 0.9787], ["Sr", 0.723, 0.8094, 0.7506], ["Sr", 0.7139, 0.2073, 0.7806], ["Sr", 0.8074, 0.5692, 0.6384], ["O", 0.0065, 0.5941, 0.8785], ["O", 0.8759, 0.7438, 0.5286], ["O", 0.0915, 0.1052, 0.4346], ["O", 0.2389, 0.27, 0.4624], ["O", 0.2915, 0.8363, 0.4619], ["O", 0.0274, 0.7912, 0.719], ["Sr", 0.5901, 0.8277, 0.5666], ["Sr", 0.8121, 0.5058, 0.8733], ["O", 0.1811, 0.4071, 0.7304], ["O", 0.0774, 0.7555, 0.8305], ["Si", 0.8115, 0.6492, 0.5552], ["O", 0.8906, 0.3611, 0.4247], ["O", 0.3755, 0.8665, 0.9848], ["Si", 0.0822, 0.7102, 0.873], ["O", 0.0758, 0.2546, 0.665], ["Sr", 0.2936, 0.8195, 0.5343], ["Sr", 0.0141, 0.5689, 0.804], ["Sr", 0.3906, 0.0665, 0.5954], ["O", 0.6666, 0.1601, 0.4305], ["O", 0.6661, 0.6487, 0.8744], ["Sr", 0.5224, 0.5549, 0.5219], ["Si", 0.4123, 0.8453, 0.639], ["Sr", 0.8159, 0.3752, 0.564], ["Sr", 0.0827, 0.225, 0.8317], ["O", 0.153, 0.606, 0.4445], ["O", 0.7328, 0.1867, 0.5725], ["Si", 0.7206, 0.0509, 0.5715], ["O", 0.2151, 0.6626, 0.8806], ["O", 0.1466, 0.7178, 0.5622], ["Sr", 0.1801, 0.9291, 0.6669], ["Sr", 0.4785, 0.0213, 0.7205], ["Si", 0.1344, 0.0493, 0.552], ["Sr", 0.4551, 0.6788, 0.7021], ["Sr", 0.9964, 0.3109, 0.7265], ["Sr", 0.62, 0.2335, 0.6289], ["O", 0.7701, 0.1234, 0.6568], ["Sr", 0.6956, 0.9969, 0.8362], ["O", 0.1827, 0.98, 0.7326], ["O", 0.9853, 0.323, 0.6017], ["O", 0.9968, 0.4701, 0.4792], ["O", 0.3485, 0.7418, 0.8242], ["O", 0.0888, 0.0628, 0.8688], ["O", 0.8044, 0.6468, 0.8185], ["Sr", 0.2562, 0.4479, 0.8714], ["O", 0.2188, 0.4371, 0.9427], ["O", 0.2716, 0.0089, 0.9367], ["Sr", 0.2349, 0.7817, 0.9435], ["O", 0.7899, 0.8305, 0.8669], ["O", 0.3157, 0.1664, 0.737], ["O", 0.5581, 0.0841, 0.7885], ["O", 0.6523, 0.6626, 0.4364], ["O", 0.8774, 0.8852, 0.436], ["Sr", 0.4978, 0.9361, 0.9323], ["Sr", 0.0474, 0.6349, 0.5123], ["O", 0.769, 0.536, 0.9421], ["O", 0.5887, 0.749, 0.9544], ["O", 0.3113, 0.7627, 0.6555], ["Si", 0.2317, 0.4667, 0.7678], ["O", 0.1397, 0.143, 0.9799], ["Sr", 0.2852, 0.033, 0.8692], ["Sr", 0.0667, 0.5798, 0.7073], ["O", 0.5132, 0.0307, 0.8728], ["Sr", 0.642, 0.1719, 0.4953], ["O", 0.2703, 0.0342, 0.5401], ["O", 0.3834, 0.7967, 0.8958], ["Sr", 0.5336, 0.4087, 0.7237], ["Sr", 0.7848, 0.7498, 0.9316], ["O", 0.1267, 0.0209, 0.5974], ["Sr", 0.2746, 0.0522, 0.472], ["Sr", 0.7559, 0.4967, 0.7739], ["O", 0.4865, 0.4804, 0.4628], ["Sr", 0.9962, 0.2634, 0.481], ["O", 0.7177, 0.3008, 0.8766], ["O", 0.9592, 0.9341, 0.6664], ["O", 0.8302, 0.9823, 0.588], ["O", 0.1937, 0.601, 0.7639], ["Sr", 0.5521, 0.5789, 0.9232], ["Sr", 0.283, 0.2402, 0.9426], ["Si", 0.7307, 0.1247, 0.6998], ["O", 0.3416, 0.4693, 0.5467], ["O", 0.319, 0.2515, 0.8688], ["O", 0.8556, 0.3619, 0.8206], ["O", 0.9096, 0.5705, 0.5738], ["Sr", 0.4948, 0.5942, 0.8008], ["O", 0.8448, 0.1453, 0.8407], ["O", 0.537, 0.8003, 0.6514], ["Sr", 0.4585, 0.9155, 0.8093], ["Sr", 0.9618, 0.0017, 0.7379], ["Sr", 0.2242, 0.8018, 0.7706], ["O", 0.8898, 0.8632, 0.9748], ["O", 0.0962, 0.177, 0.5408], ["O", 0.9363, 0.4969, 0.7484]]}, "structure_after_r2scan": {"lattice_angstrom": [[11.81, 0.0, 0.0], [0.0, 11.81, 0.0], [0.0, 0.0, 36.024]], "sites_fractional": [["In", 0.9842, 0.9832, 0.4052], ["In", 0.1975, 0.2224, 0.4093], ["In", 0.0116, 0.488, 0.4207], ["In", 0.2175, 0.734, 0.4182], ["In", 0.5273, 0.0496, 0.4093], ["In", 0.765, 0.2528, 0.398], ["In", 0.5308, 0.5345, 0.4121], ["In", 0.7627, 0.7626, 0.4066], ["P", 0.1222, 0.3804, 0.3697], ["P", 0.3647, 0.1315, 0.3711], ["P", 0.1258, 0.8645, 0.3698], ["P", 0.374, 0.635, 0.3748], ["P", 0.6229, 0.3869, 0.3687], ["P", 0.8802, 0.1158, 0.362], ["P", 0.6197, 0.8848, 0.371], ["P", 0.8866, 0.6191, 0.3736], ["In", 0.0036, 0.2542, 0.3269], ["In", 0.2505, 0.997, 0.329], ["In", 0.9982, 0.7453, 0.3284], ["In", 0.2565, 0.5036, 0.3302], ["In", 0.4966, 0.2537, 0.3291], ["In", 0.7449, 0.9955, 0.3261], ["In", 0.4982, 0.7521, 0.3296], ["In", 0.756, 0.5055, 0.329], ["P", 0.125, 0.125, 0.2868], ["P", 0.375, 0.375, 0.2868], ["P", 0.125, 0.625, 0.2868], ["P", 0.375, 0.875, 0.2868], ["P", 0.625, 0.125, 0.2868], ["P", 0.875, 0.375, 0.2868], ["P", 0.625, 0.625, 0.2868], ["P", 0.875, 0.875, 0.2868], ["In", 0.0, 0.0, 0.2459], ["In", 0.25, 0.25, 0.2459], ["In", 0.0, 0.5, 0.2459], ["In", 0.25, 0.75, 0.2459], ["In", 0.5, 0.0, 0.2459], ["In", 0.75, 0.25, 0.2459], ["In", 0.5, 0.5, 0.2459], ["In", 0.75, 0.75, 0.2459], ["P", 0.125, 0.375, 0.2049], ["P", 0.375, 0.125, 0.2049], ["P", 0.125, 0.875, 0.2049], ["P", 0.375, 0.625, 0.2049], ["P", 0.625, 0.375, 0.2049], ["P", 0.875, 0.125, 0.2049], ["P", 0.625, 0.875, 0.2049], ["P", 0.875, 0.625, 0.2049], ["In", 0.0, 0.25, 0.1639], ["In", 0.25, 0.0, 0.1639], ["In", 0.0, 0.75, 0.1639], ["In", 0.25, 0.5, 0.1639], ["In", 0.5, 0.25, 0.1639], ["In", 0.75, 0.0, 0.1639], ["In", 0.5, 0.75, 0.1639], ["In", 0.75, 0.5, 0.1639], ["P", 0.125, 0.125, 0.1229], ["P", 0.375, 0.375, 0.1229], ["P", 0.125, 0.625, 0.1229], ["P", 0.375, 0.875, 0.1229], ["P", 0.625, 0.125, 0.1229], ["P", 0.875, 0.375, 0.1229], ["P", 0.625, 0.625, 0.1229], ["P", 0.875, 0.875, 0.1229], ["In", 0.005, 0.9954, 0.0836], ["In", 0.2509, 0.2527, 0.0801], ["In", 0.0042, 0.4954, 0.0821], ["In", 0.2529, 0.7472, 0.0795], ["In", 0.502, 0.9994, 0.0813], ["In", 0.7462, 0.2542, 0.0823], ["In", 0.501, 0.4945, 0.0787], ["In", 0.7452, 0.7534, 0.0828], ["P", 0.1182, 0.3689, 0.0387], ["P", 0.3784, 0.1248, 0.0386], ["P", 0.1293, 0.8807, 0.0392], ["P", 0.3731, 0.6156, 0.0346], ["P", 0.6284, 0.3679, 0.0338], ["P", 0.8696, 0.1163, 0.0487], ["P", 0.6386, 0.8864, 0.0407], ["P", 0.8687, 0.6201, 0.044], ["In", 0.9875, 0.2173, 0.0017], ["In", 0.2514, 0.0086, 0.995], ["In", 0.9862, 0.7553, 0.0072], ["In", 0.2123, 0.514, 0.9961], ["In", 0.5295, 0.205, 0.9954], ["In", 0.7807, 0.0046, 0.9953], ["In", 0.4966, 0.7723, 0.0056], ["In", 0.7815, 0.4825, 0.9985], ["O", 0.581, 0.5856, 0.7409], ["Sr", 0.0292, 0.0117, 0.9302], ["O", 0.3968, 0.4714, 0.6728], ["Si", 0.1947, 0.0812, 0.7548], ["O", 0.0932, 0.6391, 0.977], ["O", 0.8092, 0.7394, 0.6701], ["Sr", 0.4377, 0.4448, 0.6093], ["Sr", 0.7644, 0.2498, 0.941], ["Si", 0.0255, 0.3636, 0.6366], ["Sr", 0.505, 0.2245, 0.8819], ["Sr", 0.8611, 0.9235, 0.5009], ["O", 0.642, 0.4165, 0.6079], ["O", 0.9088, 0.3052, 0.8873], ["O", 0.0328, 0.734, 0.6535], ["O", 0.5935, 0.1922, 0.6989], ["Sr", 0.9731, 0.8211, 0.5851], ["O", 0.3929, 0.8482, 0.5923], ["O", 0.5729, 0.336, 0.7825], ["O", 0.1452, 0.4095, 0.8046], ["Sr", 0.7679, 0.4658, 0.4656], ["O", 0.37, 0.2536, 0.6128], ["O", 0.3862, 0.5754, 0.8609], ["O", 0.6867, 0.0066, 0.5262], ["O", 0.8189, 0.9432, 0.7861], ["Sr", 0.9294, 0.1218, 0.617], ["O", 0.0751, 0.1496, 0.7636], ["Si", 0.6994, 0.7259, 0.8423], ["O", 0.6797, 0.9838, 0.709], ["Sr", 0.483, 0.8035, 0.4571], ["Sr", 0.2837, 0.4485, 0.4763], ["O", 0.3424, 0.4435, 0.7684], ["O", 0.2534, 0.0372, 0.7942], ["Si", 0.9321, 0.7963, 0.6782], ["O", 0.724, 0.5511, 0.5251], ["O", 0.3935, 0.799, 0.7512], ["O", 0.3638, 0.97, 0.6539], ["Sr", 0.2003, 0.311, 0.5707], ["O", 0.8103, 0.1675, 0.7236], ["Sr", 0.2587, 0.3088, 0.6769], ["O", 0.7768, 0.2913, 0.4973], ["O", 0.4675, 0.736, 0.517], ["O", 0.5898, 0.0259, 0.5921], ["Sr", 0.9395, 0.9209, 0.8396], ["O", 0.7048, 0.6959, 0.5832], ["O", 0.6059, 0.783, 0.8144], ["Si", 0.8087, 0.2723, 0.8573], ["O", 0.4713, 0.0116, 0.4618], ["Si", 0.3223, 0.6965, 0.8673], ["Sr", 0.3929, 0.2354, 0.791], ["O", 0.9473, 0.45, 0.6609], ["O", 0.0305, 0.8032, 0.9019], ["Sr", 0.7045, 0.9024, 0.6451], ["O", 0.6373, 0.0871, 0.969], ["O", 0.0453, 0.9346, 0.5291], ["Sr", 0.0024, 0.4834, 0.9386], ["O", 0.4694, 0.2622, 0.9452], ["O", 0.8858, 0.1111, 0.9615], ["Sr", 0.1735, 0.6229, 0.6187], ["O", 0.1511, 0.4202, 0.6277], ["O", 0.896, 0.3587, 0.9794], ["Sr", 0.7302, 0.7955, 0.751], ["Sr", 0.6978, 0.1835, 0.7794], ["Sr", 0.7783, 0.5586, 0.6341], ["O", 0.9891, 0.5849, 0.8773], ["O", 0.8534, 0.7404, 0.5275], ["O", 0.0837, 0.0994, 0.4344], ["O", 0.2335, 0.2606, 0.4632], ["O", 0.2777, 0.8272, 0.462], ["O", 0.9594, 0.7836, 0.7228], ["Sr", 0.5756, 0.833, 0.5604], ["Sr", 0.7924, 0.5043, 0.8762], ["O", 0.1526, 0.4063, 0.7279], ["O", 0.0518, 0.7473, 0.8296], ["Si", 0.7891, 0.6413, 0.552], ["O", 0.8862, 0.3505, 0.4231], ["O", 0.3631, 0.8658, 0.9842], ["Si", 0.0593, 0.7042, 0.8724], ["O", 0.0516, 0.2492, 0.662], ["Sr", 0.2779, 0.8062, 0.5343], ["Sr", 0.9853, 0.5591, 0.8036], ["Sr", 0.3746, 0.0606, 0.5931], ["O", 0.6564, 0.1511, 0.4281], ["O", 0.6464, 0.6455, 0.875], ["Sr", 0.5167, 0.5456, 0.5232], ["Si", 0.3962, 0.8424, 0.6376], ["Sr", 0.8024, 0.3693, 0.5601], ["Sr", 0.0435, 0.2235, 0.8277], ["O", 0.1429, 0.5981, 0.4446], ["O", 0.7435, 0.1778, 0.5747], ["Si", 0.7102, 0.0468, 0.5692], ["O", 0.1923, 0.6613, 0.8817], ["O", 0.1302, 0.7026, 0.5623], ["Sr", 0.1591, 0.9239, 0.663], ["Sr", 0.4624, 0.015, 0.7172], ["Si", 0.1161, 0.0334, 0.551], ["Sr", 0.4346, 0.6674, 0.6985], ["Sr", 0.9695, 0.3073, 0.7229], ["Sr", 0.6047, 0.2245, 0.626], ["O", 0.7534, 0.1129, 0.6541], ["Sr", 0.6664, 0.9858, 0.8358], ["O", 0.1563, 0.9701, 0.7302], ["O", 0.9711, 0.3214, 0.5978], ["O", 0.9841, 0.4612, 0.4789], ["O", 0.3135, 0.7686, 0.83], ["O", 0.063, 0.0623, 0.8657], ["O", 0.7826, 0.6424, 0.818], ["Sr", 0.2329, 0.4425, 0.8675], ["O", 0.2104, 0.4421, 0.9417], ["O", 0.2513, 0.9972, 0.934], ["Sr", 0.2156, 0.7801, 0.944], ["O", 0.7657, 0.8269, 0.8653], ["O", 0.2928, 0.1566, 0.7333], ["O", 0.5319, 0.0725, 0.7829], ["O", 0.6451, 0.6572, 0.4348], ["O", 0.8706, 0.8787, 0.4352], ["Sr", 0.4771, 0.9342, 0.931], ["Sr", 0.0278, 0.6304, 0.511], ["O", 0.7814, 0.5432, 0.9436], ["O", 0.5798, 0.7568, 0.9544], ["O", 0.2956, 0.7578, 0.6526], ["Si", 0.2053, 0.4606, 0.7658], ["O", 0.1294, 0.1403, 0.9784], ["Sr", 0.2608, 0.0394, 0.8659], ["Sr", 0.0301, 0.5776, 0.7083], ["O", 0.4846, 0.0249, 0.8699], ["Sr", 0.6192, 0.1691, 0.4914], ["O", 0.2521, 0.0222, 0.5393], ["O", 0.3785, 0.7587, 0.9028], ["Sr", 0.511, 0.3972, 0.7222], ["Sr", 0.773, 0.7509, 0.9317], ["O", 0.1058, 0.0055, 0.5963], ["Sr", 0.2633, 0.0409, 0.4715], ["Sr", 0.7219, 0.4823, 0.7771], ["O", 0.4839, 0.4738, 0.4628], ["Sr", 0.981, 0.2537, 0.4798], ["O", 0.6914, 0.3138, 0.8782], ["O", 0.9372, 0.9301, 0.666], ["O", 0.809, 0.9625, 0.5852], ["O", 0.1671, 0.5959, 0.7643], ["Sr", 0.5111, 0.6022, 0.9196], ["Sr", 0.2669, 0.2438, 0.9415], ["Si", 0.7106, 0.1157, 0.6967], ["O", 0.3334, 0.4521, 0.5443], ["O", 0.3018, 0.2495, 0.8686], ["O", 0.8357, 0.3515, 0.8208], ["O", 0.8886, 0.5736, 0.5743], ["Sr", 0.4483, 0.6244, 0.7915], ["O", 0.7996, 0.1411, 0.8445], ["O", 0.5185, 0.8036, 0.6539], ["Sr", 0.4336, 0.9149, 0.8057], ["Sr", 0.9378, 0.0003, 0.7352], ["Sr", 0.1927, 0.7988, 0.7725], ["O", 0.8822, 0.8629, 0.9751], ["O", 0.0732, 0.1601, 0.5403], ["O", 0.9013, 0.4881, 0.7481]]}, "definitions": "The barrier for holes is the channel's valence edge less the insulator's, and that for electrons is the insulator's conduction edge less the channel's. By our own rule, the glass's valence edge passes over one filled level for every 20 anions, which in oxides usually puts it 0.2 to 0.7 eV under the highest, and with nitrogen can put it further. Its conduction edge passes over up to as many empty levels that are spread over fewer than ten atoms.", "run_times": ["r²SCAN and HSE06 on the channel's crystal in our DFT code (8 atoms): 28 s on 16 vCPUs (AMD EPYC).", "melt, quench and vibrations of the glass with PET-MAD, 6 runs (99 atoms): 1,245 to 2,985 s each on 4 vCPUs (AMD EPYC).", "r²SCAN relaxation of the glass in our DFT code, 6 runs (99 atoms): 154 to 745 s each on 16 vCPUs (AMD EPYC, Intel Xeon).", "levels of the glass in our DFT code, once with HSE06 and twice with dielectric-dependent PBE0, 6 runs (99 atoms): 181 to 401 s each on 16 vCPUs (AMD EPYC, Intel Xeon).", "melt and quench of the insulator on the channel with PET-MAD, 10 runs (243 atoms): 553 to 802 s each on 16 vCPUs (Intel Xeon).", "r²SCAN relaxation of the stack in our DFT code, 10 runs (243 atoms): 340 to 906 s each on 16 vCPUs (AMD EPYC, Intel Xeon)."]}